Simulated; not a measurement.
{"formula": "CuAlTeO6", "space_group": "P4_2nm", "property": "band gap", "method": {"name": "HSE06, without phonons or spin–orbit coupling, but for the values that name the coupling", "program": "dft", "known_error": "In our tests on nine magnetic oxides of copper, HSE06's gap was always wider than the measured one, by 1.4 eV on average."}, "notes": ["Whether the gap is direct is judged in the zone of the magnetic cell, which is twice as large as the crystal's primitive cell and folds its bands.", "That is with the moments along c, and is only an estimate, since a magnet's band edges may be other states in the two methods.", "The remaining notes are on the crystal's structure and ground state.", "r²SCAN can choose the wrong magnetic order, or give one to a crystal that really has none."], "values": {"band_gap_eV": 2.2, "gap_type": "indirect", "least_direct_gap_eV": 2.34, "band_gap_with_spin_orbit_eV": 2.2}, "structure": {"cell": {"a": 4.494, "c": 8.86}, "sites": [["Cu", "2a", 0, 0, 0], ["Al", "2a", 0, 0, 0.33], ["Te", "2a", 0, 0, 0.6658], ["O", "4c", 0.1901, 0.1901, 0.4972], ["O", "4c", 0.1957, 0.1957, 0.1713], ["O", "4c", 0.1988, 0.1988, 0.8285]], "relaxed_in": "r²SCAN", "starting_structure": "a calculated one from the Alexandria database"}, "ground_state": {"method": "r²SCAN", "program": "dft", "energy_above_hull_meV_per_atom": 21, "band_gap_eV": 0.93, "band_gap_with_spin_orbit_eV": 0.93, "magnetic_order": "antiferromagnetic"}, "notes_on_the_results": {"notes": ["Spin–orbit coupling doesn't change the gap in r²SCAN on this structure, and so is taken not to change HSE06's."]}, "run_times": {"this_property": ["HSE06 single point with band energies (36 atoms, 24 k-points, bands at 6 k-points, spin-polarised): 1.8 min on 16 vCPUs (AMD EPYC)."]}}